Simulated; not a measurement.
{"title": "A matched pair for the selective deposition of Ru: Ru(tmm)(CO)₃, with no inhibitor, on Ru(0001) and on H-terminated Si₃N₄", "precursor": "Ru(tmm)(CO)₃ [tricarbonyl(trimethylenemethane)ruthenium]", "co-reactant": "H₂ [hydrogen]", "series": ["Selective deposition: each precursor, with no inhibitor, on two surfaces. The first is bare Ru(0001), and the second is β-Si₃N₄(0001) with 6.0 Si–H and 6.0 NH per nm²", "Selective deposition: Ru(tmm)(CO)₃ [tricarbonyl(trimethylenemethane)ruthenium], with no inhibitor, on two surfaces. The first is bare Ru(0001), and the second is each member in turn"], "method": "Plane-wave PAW DFT, on periodic slabs. Learned potentials quenched any glass and proposed the poses and paths, and r²SCAN+rVV10 refined the lowest, so it gives the structures, bond lengths and charges. The other functionals' energies are single points on those structures, with hybrids only where the slab has a gap. A lower pose or path may exist, and only a few sorts of first reaction were searched.", "known_errors": "Such calculations failed our test of whether they predict a measured selectivity. A kinetic rule, which we fixed beforehand, turned their energies into a call of growth on one surface, on the other, or with no selectivity. It was right for 22 of 50 published cases (44%), where always saying “no selectivity” is right for 25. Of the 25 selective cases it got 6 and had 3 backwards, and it called 9 of the other 25 selective. Where all the functionals agreed it was right for 19 of 38. On 24 further cases it got 11, as does that same guess. This tests the slabs, the energies and that rule together, and says nothing of any one energy's accuracy. The simpler comparisons of rates that are given here weren't tested themselves, and neither they nor the methods' agreement should be read as a forecast of whether or where a film grows. Each surface is one small, ideal patch, which is taken to stay as it is. A rate is that of the most reactive site that was found, however scarce, so a face with few such sites can seem as reactive as one with many. Steps, grain boundaries, dirt, later reactions, the precursor's decomposition in the gas and the growth of nuclei are left out, so a ratio of first steps' rates isn't a film's selectivity. This method's transition states missed our check against measurements: r²SCAN+rVV10 put 18 of 19, mostly of small molecules on silicon and metals, lower against the gas than experiments do, and was off by 0.38 eV on average (76% of their mean size, or 3.7 decades in a rate at 250 °C), and rev-vdW-DF2 by 0.30 eV (59%). A second check judged r²SCAN+rVV10's mean errors by pass marks that we fixed beforehand. Its measurements are mostly of small molecules, and its desorptions mostly of weakly bound ones, near 200 K. The 55 free-energy barriers to desorption from metals were 22% off, mostly too high, which passes, but is no better than guessing one value for all (rev-vdW-DF2 was 30% off, mostly too low, and misses). Without Au and Ag r²SCAN+rVV10's error is 32%, which would miss. The 31 on bare oxides and graphite were 18% off, which passes (rev-vdW-DF2 was 29% off, and misses). The 20 prefactors of desorption were 1.5 decades off, mostly too high, which only just passes, but is no better than guessing one value for all. The 16 free-energy barriers to a first reaction on metals were 26% off, mostly too low, which misses (rev-vdW-DF2 was 26% off, mostly too low, and misses). The 14 free-energy barriers to a layer's decomposition on metals were 51% off, mostly too high, which misses, and is no better than guessing one value for all (rev-vdW-DF2 was 50% off, and misses). The worst was four times too high, in a perfect layer that left its fragments no free site, and 3 more layers gave no value. The 10 chances that a precursor reacts at a collision were 4.2 decades off, too high in 8, which misses, and is no better than guessing one value for all (rev-vdW-DF2 was 4.0 decades off, too high in 8, and misses). About half of those references are our estimates from the dose that saturates a face, whereas the calculation is for its best site. The 12 chances that H₂ or CH₄ reacts at a collision with a metal were 1.6 decades off, too high in 12, which passes (rev-vdW-DF2 was 1.0 decades off, too high in 10, and passes). The 43 full layers' densities were 27% off, which misses. On metals the outcome was right for 42 of 43 molecules that react on heating, and 18 of 27 that leave whole, which misses. Another 5 of its slowest cases hadn't ended. No rate was checked for a precursor of Mo, Ru or Hf, on a native oxide, or for any precursor on a layer.", "definitions": "Energies are electronic ones, in eV, with no zero-point term. A binding energy, a top and a reaction energy count from the surface and the molecule apart, and are negative where they lie lower. A reaction's top is its highest saddle, or what stands in for one, and its products may lie higher still. Its barrier is that top above the whole molecule's bound state, as it's given. No barrier was searched between that state and the gas or a path's start, so the desorption barrier is taken as the binding's size. A reaction's values are those of the site where its path was followed, and its product may lie lower at another. A table of the fastest reaction's rates takes each method's own fastest at each temperature. A star marks what is bound to the surface, and ·H a molecule or ligand that has taken up a hydrogen.", "rates": {"about": "Rates are by transition-state theory, from each named method's energies on r²SCAN+rVV10's structures, with a value for each temperature. The spread is the range of the methods' logarithms. rev-vdW-DF2 and optB88-vdW are close kin, so their agreement shows little. Gases are ideal, with their translation, rigid rotation, symmetry number and spin. Calculated vibrations are r²SCAN+rVV10's harmonic ones, of the whole molecule and of the surface's light atoms that it engages. A small imaginary one counts as real, and any under 50 cm⁻¹ is raised to that. Estimated vibrations come from a rule of ours, which turns a gas's rigid motions into soft vibrations and is fitted to calculated ones, so their prefactors are only typical ones. On 919 calculated states, most of them outside that fit, it misses the free energy's thermal part by 12% on average (about 13-fold in a rate at 280 °C), and by far more with bulky ligands, so it's shifted to match a like calculated state where there is one. Every site is taken to cover 0.2 nm², to match the calculated one, to ignore its neighbours and to trap each molecule that strikes it while it's empty. Desorption follows from that by detailed balance. “At once” marks a constant over kT/h, about 10¹³ s⁻¹, where this theory fails and no spread is given. A reaction's rate is how fast an unreacted site is converted for good, if that were its only reaction. A product can fall back until its by-product leaves, or until a further step uses it up, which is assumed to take a second. Only the time that a site spends unreacted is counted, so a rate can exceed that step's. An H atom that splits off an arriving molecule on a metal is assumed not to return. The rate includes the wait for a molecule, so it can't exceed the collisions, and methods that all reach that limit may still differ on the barrier. Tunnelling, other conformers and a weakly bound molecule's free gliding are left out, so the spread isn't the whole error. These are single steps on an ideal face, and not rates of growth.", "celsius": [150, 250, 350], "pressures_Pa": {"precursor": 10, "co-reactant": 100}}, "surfaces": {"Ru(0001)": {"is": "bare Ru(0001)", "work_function_eV": {"r²SCAN+rVV10": 5.15}}, "H-terminated Si₃N₄": {"is": "β-Si₃N₄(0001) with 6.0 Si–H and 6.0 NH per nm²", "note": "The crystal's own narrow channels run straight through the slab, to its held back.", "slab's_band_edges_from_the_vacuum_eV": {"r²SCAN+rVV10": {"highest_filled": -5.17, "lowest_empty": -0.59}, "HSE06-D3(BJ)": {"highest_filled": -5.73, "lowest_empty": -0.74}}}}, "precursor_on_the_clean_surfaces": {"Ru(0001)": {"cell": "1.01 nm², 64 atoms before the gas, 3×3 k-points and 540 eV", "doubts": ["Some of these results are doubtful; see the notes after them."], "whole_molecule": {"held_by": "10 bonds between its C and the face's Ru, 3 bonds between its Ru and the face's Ru and 1 bond between its O and the face's Ru", "shortest_distances_Å": {"its C to the face's Ru": 2.0, "its Ru to the face's Ru": 2.66, "its O to the face's Ru": 2.19}, "its_most_stretched_bond": "Ru–C, by 61%", "bader_charge_of_the_bound_molecule_e": -1.39, "binding_energy_eV": {"r²SCAN+rVV10": -4.17, "rev-vdW-DF2": -3.54, "optB88-vdW": -3.2, "spread": "0.97 eV (23%)"}, "vibrations": "calculated", "desorption": {"log10_rate_constant_per_second": {"r²SCAN+rVV10": [-32.3, -22.5], "rev-vdW-DF2": [-24.7, -16.3, -10.7], "optB88-vdW": [-20.7, -13.1, -8.0]}}}, "fastest_reaction_by_r²SCAN+rVV10_at_250_C": {"equation": "Ru(tmm)(CO)₃ → C₇H₅O₃Ru* + H*, by C–H scission", "doubts": ["Its top is the highest structure on the lowest way through all that DFT's search calculated, and may be no true saddle.", "Some of these results are doubtful; see the notes after them."], "sort": "scission of one of its C–H bonds", "lengths_at_its_top_Å": {"C–H, parting": 1.57}, "bader_charge_of_the_gas's_atoms_at_its_end_e": -1.74, "barrier_eV": {"r²SCAN+rVV10": 0.26, "rev-vdW-DF2": 0.26, "optB88-vdW": 0.31, "spread": "0.05 eV (19%)"}, "reaction_energy_eV": {"r²SCAN+rVV10": -4.55, "rev-vdW-DF2": -3.88, "optB88-vdW": -3.49, "spread": "1.06 eV (23%)"}, "vibrations": "calculated", "notes_on_the_results": {"doubts": ["An approximate top stands in for its transition state, so its rate is rough."]}}, "other_reactions": [{"equation": "Ru(tmm)(CO)₃ → Ru(tmm)(CO)₂* + CO*", "doubts": ["Some of these results are doubtful; see the notes after them."], "r²SCAN+rVV10": {"reaction_energy_eV": -4.26}, "notes_on_the_results": {"doubts": ["At 250 °C its product mostly falls back.", "Its top has no imaginary vibration among the atoms that were moved, so it's very flat, or needs more of the face to move.", "Its reaction energy is that of a lower form of the product, to which no way was calculated."]}}], "notes_on_the_results": {"doubts": ["The bound molecule has a bond far longer than in the gas (Ru–C, by 61%), so it's only loosely called whole. Its binding, and the barriers that count from it, are those of a molecule that has already opened or partly come apart."]}}, "H-terminated Si₃N₄": {"cell": "1.50 nm², 141 atoms before the gas, 1×1 k-points and 540 eV", "whole_molecule": {"held_by": "no bond or hydrogen bond, going by distances", "shortest_distances_Å": {"its C to the face's H": 2.5}, "bader_charge_of_the_bound_molecule_e": -0.02, "binding_energy_eV": {"r²SCAN+rVV10": -0.53, "rev-vdW-DF2": -0.46, "optB88-vdW": -0.65, "HSE06-D3(BJ)": -0.63, "ωB97M-V": -0.59, "spread": "0.19 eV (36%)"}, "vibrations": "calculated", "desorption": {"log10_rate_constant_per_second": {"r²SCAN+rVV10": [11.9, "at once"], "rev-vdW-DF2": [12.7, "at once", "at once"], "optB88-vdW": [10.5, 11.8, 12.6], "HSE06-D3(BJ)": [10.8, 12.0, 12.8], "ωB97M-V": [11.2, 12.3, 13.1]}}}, "fastest_reaction_by_r²SCAN+rVV10_at_250_C": {"equation": "Ru(tmm)(CO)₃ → Ru(tmm)(CO)₂* + CO", "doubts": ["Some of these results are doubtful; see the notes after them."], "sort": "loss of its CO to the gas", "lengths_at_its_top_Å": {"Ru–C, parting": 5.18, "Ru–N, forming": 3.01}, "barrier_eV": {"rev-vdW-DF2": 1.59, "optB88-vdW": 1.55, "HSE06-D3(BJ)": 1.44, "ωB97M-V": 1.29}, "vibrations": "calculated and estimated", "notes_on_the_results": {"doubts": ["A constrained structure stands in for its transition state, so its rate is rough."]}}, "other_reactions": [{"equation": "Si–H* + Ru(tmm)(CO)₃ → Si–Ru(CO)₃(tmm·H)*", "doubts": ["Some of these results are doubtful; see the notes after them."], "r²SCAN+rVV10": {"reaction_energy_eV": -0.53}, "notes_on_the_results": {"doubts": ["Its top is a constrained structure, and no saddle.", "Its reaction energy is that of a lower form of the product, to which no way was calculated."]}}, {"equation": "N–H* + Ru(tmm)(CO)₃ → N–Ru(CO)₃(tmm·H)*", "doubts": ["Some of these results are doubtful; see the notes after them."], "r²SCAN+rVV10": {"reaction_energy_eV": 0.23}, "notes_on_the_results": {"doubts": ["Its reaction energy is that of a lower form of the product, to which no way was calculated."]}}]}}, "co_reactant_on_the_clean_surface": {"Ru(0001)": {"cell": "1.01 nm², 64 atoms before the gas, 3×3 k-points and 510 eV", "doubts": ["Some of these results are doubtful; see the notes after them."], "whole_molecule": {"held_by": "2 bonds between its H and the face's Ru", "shortest_distances_Å": {"its H to the face's Ru": 1.7}, "its_most_stretched_bond": "H–H, by 28%", "bader_charge_of_the_bound_molecule_e": -0.07, "binding_energy_eV": {"r²SCAN+rVV10": -0.68, "rev-vdW-DF2": -0.51, "optB88-vdW": -0.43, "spread": "0.25 eV (37%)"}, "vibrations": "calculated", "desorption": {"log10_prefactor_per_second_at_250_C": 14.7, "log10_rate_constant_per_second": {"r²SCAN+rVV10": [7.1, 8.5, 9.5], "rev-vdW-DF2": [9.1, 10.2], "optB88-vdW": [10.1, 11.0, 11.6]}}}, "fastest_reaction_by_r²SCAN+rVV10_at_250_C": {"equation": "H₂ → H* + H*", "doubts": ["Some of these results are doubtful; see the notes after them."], "sort": "scission of its H–H bond", "lengths_at_its_top_Å": {"H–H, parting": 1.17}, "bader_charge_of_the_gas's_atoms_at_its_end_e": -0.56, "barrier_eV": {"r²SCAN+rVV10": 0.02, "rev-vdW-DF2": 0.03, "optB88-vdW": 0.04, "spread": "0.02 eV"}, "top_eV": {"r²SCAN+rVV10": -0.66, "rev-vdW-DF2": -0.48, "optB88-vdW": -0.38, "spread": "0.28 eV (42%)"}, "reaction_energy_eV": {"r²SCAN+rVV10": -1.38, "rev-vdW-DF2": -1.17, "optB88-vdW": -1.04, "spread": "0.34 eV (25%)"}, "vibrations": "calculated", "notes_on_the_results": {"doubts": ["By r²SCAN+rVV10 at 250 °C its H could return within a second, so its rate holds only if that H is carried off."]}}, "log10_rate_of_the_fastest_reaction_per_site_per_second": {"r²SCAN+rVV10": [6.3, 6.2, 6.2], "rev-vdW-DF2": [6.3, 6.2, 6.2], "optB88-vdW": [6.3, 6.2, 6.2], "spread": [0.0, 0.0, 0.0]}, "notes_on_the_results": {"doubts": ["The bound molecule has a bond far longer than in the gas (H–H, by 28%), so it's only loosely called whole."]}}}, "comparison": {"about": "These are calculated steps on ideal slabs, and no forecast of whether or where a film grows, even where the methods agree. A rule that we built on such steps called 22 of 50 published cases of selective deposition rightly (44%), where always saying “no selectivity” gets 25. What follows comes from the same states as the rates above. The precursor's uptake is how often an empty site gains it for at least a second. Where the bound molecule stays that long, every collision is assumed to count, less any that a calculated saddle before that state turns back. Otherwise it's the collisions times the chance of its likeliest reaction that leaves its central atom there. It has a range where a product can fall back or carry that atom off, or where the whole molecule, if it ignored its neighbours, would fill most sites but leaves within a second, as the further step that uses that state up takes a second or no time. Where r²SCAN+rVV10 has a by-product leave within that second, its calculated exit is the further step, and gives no range.", "log10_of_the_precursor's_uptake_on_Ru(0001)_over_that_on_H-terminated Si₃N₄": {"rev-vdW-DF2": [20.5, 17.5, 15.4], "optB88-vdW": [17.9, 15.3, 13.6]}, "at_250_C": "By r²SCAN+rVV10, on Ru(0001) the precursor binds by 4.2 eV and stays, and is assumed to be taken up at every collision, which is an upper limit, as any barrier on its way in is left out. On Ru(0001) its bound state already has a bond far longer than in the gas, and so is partly reacted. On H-terminated Si₃N₄ the precursor is taken up by reacting (Ru(tmm)(CO)₃ → Ru(tmm)(CO)₂* + CO), at under 10^-10 s⁻¹. On H-terminated Si₃N₄ the top is no saddle, so the rate is rough. Its calculated uptake is at least tenfold faster on Ru(0001) by all 3 methods."}}